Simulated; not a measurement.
{"formula": "Ba2ZnWO6", "space_group": "Fm-3m", "property": "relaxed structure and ground state", "method": {"name": "r²SCAN", "program": "ABINIT 10.8.3", "in_general": "The crystal is relaxed with density functional theory in ABINIT, a plane-wave PAW code, using r²SCAN, a meta-GGA functional, with spin. DFT starts from a learned potential's guess (PET-MAD or PET-OMat) where that lies near the starting structure, and from the starting structure too where the guess goes far. A few collinear magnetic orders are tried wherever a moment survives, and the relaxation keeps the starting symmetry unless such an order lowers it. All this is at 0 K, for perfectly ordered crystals, without zero-point energy, spin–orbit coupling, a Hubbard U or long-range dispersion forces. ABINIT's PAW files are the JTH set, which was made with PBE.", "caveats": ["With this program's PAW files, the formation energies of some oxides, nitrides and fluorides lay 0.04 to 0.07 eV per atom from another program's in tests."]}, "values": {"volume_Å3_per_atom": 13.51, "density_g_per_cm3": 7.62, "formation_energy_eV_per_atom": -2.667, "band_gap_eV": 3.43, "least_direct_gap_eV": 3.53, "magnetic_order": "none"}, "structure": {"cell": {"a": 8.146}, "sites": [["Ba", "8c", 0.25, 0.25, 0.25], ["Zn", "4a", 0, 0, 0], ["W", "4b", 0.5, 0.5, 0.5], ["O", "24e", 0.2629, 0, 0]], "relaxed_in": "r²SCAN", "starting_structure": "a calculated one from the Materials Project", "before_relaxation": {"space_group": "Fm-3m", "cell": {"a": 8.261}, "sites": [["Ba", "8c", 0.25, 0.25, 0.25], ["Zn", "4a", 0, 0, 0], ["W", "4b", 0.5, 0.5, 0.5], ["O", "24e", 0.2623, 0, 0]]}}, "notes_on_the_results": {"notes": ["Relaxed Ba₂ZnWO₆: space group Fm-3m, 10 atoms in the primitive cell, 13.51 Å³ per atom, 7.62 g/cm³", "Neighbours: Ba has 12 O at 2.88 Å [BaO₁₂ cuboctahedron]. Zn has 6 O at 2.14 Å [ZnO₆ octahedron]. W has 6 O at 1.93 Å [WO₆ octahedron]. O has 1 W at 1.93 Å, 1 Zn at 2.14 Å (W–O–Zn 180°) and 4 Ba at 2.88 Å. The shortest Ba–Zn distance is 3.53 Å and Ba–W 3.53 Å.", "Formation energy: −2.667 eV per atom, from bcc Ba (space group Im-3m), hcp Zn (space group P6_3/mmc), bcc W (space group Im-3m) and O₂ molecules.", "Magnetism: no moments survive from a start with parallel spins.", "Band gap (r²SCAN): 3.43 eV, indirect, from a point near k = (0.44, 0.44, 0.05) to X. The least direct gap is 3.53 eV, at X. Here k is in the reciprocal axes of the conventional cell."]}, "run_times": {"this_calculation": ["ABINIT, r²SCAN single point, 2 runs (10 atoms): 58 s (5×5×5 k-mesh) and 63 s (4×4×4 k-mesh, spin-polarised, light settings) on 16 vCPUs (Intel Xeon).", "The learned potential PET-OMat, finite-difference Hessian to precondition DFT's relaxation (10 atoms): 9 s on 4 vCPUs (AMD EPYC).", "ABINIT, r²SCAN relaxation (10 atoms, 4×4×4 k-mesh, 2 steps): 2.2 min on 16 vCPUs (AMD EPYC).", "ABINIT, r²SCAN single point with band energies (10 atoms, 4×4×4 k-mesh, bands at 68 k-points): 86 s on 16 vCPUs (Intel Xeon).", "Together these used 91 vCPU-minutes."]}}